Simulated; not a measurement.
{"material": "amorphous Ge₁₃S₄₉Se₂₇Te₁₁", "nominal_atomic_percent": {"Ge": 13.0, "S": 49.0, "Se": 27.0, "Te": 11.0}, "how_its_cells_were_made": "A learned potential (a NEP) cooled 6 melts of about 100 atoms (starting temperature 1200 K) at 0.7 K/ps, under 0.3 GPa, and another, PET-MAD, annealed them. VASP, in r²SCAN+rVV10 without spin, then relaxed each glass's atoms and volume at 0 K. The melts were cooled under a load, which was chosen to bring six trial glasses near their measured densities. So fast a quench leaves more disorder than a real glass has, and the composition may really crystallise or unmix.", "cells": 6, "density": {"method": "The volume that VASP's r²SCAN+rVV10 gave after the learned potential's quench.", "known_error": "It was about 4% under the measured density in 32 chalcogenide glasses and films.", "g_per_cm3": 3.4}, "thermal_conductivity": {"method": "Calculated by the harmonic theory of Allen and Feldman, in r²SCAN+rVV10 without spin, by our plane-wave PAW DFT code. That relaxed each cell's atoms again at its volume, to 0.003 eV/Å, and found its force constants by perturbation theory, at 300 eV and Γ. They were interpolated to 4×4×4 wavevectors, with the long-ranged forces of the Born charges. Those forces are left out in cell 1, where the filled and empty levels at that k-point, which may be a defect's, lie within 0.5 eV, and the levels there are smeared by 0.05 eV. A mode's diffusivity sums its couplings to the others by the heat flux, and we gave that sum's delta function a Gaussian's standard deviation of 0.47 to 0.49 meV, which is four spacings of the lower half of the modes. The modes have Bose–Einstein statistics, and the structure is frozen at every temperature. Anharmonicity, the long free paths of sound waves, any electrons' heat and a film's interfaces are left out.", "known_error": "It usually reads low, and it failed its check on changes. For about 35 chalcogenide glasses and films at room temperature, it gave a median of about 0.75 of the measured value, and 0.6 to 1.15 for eight in ten. Most bulk selenides read about 0.7, as did Ge₂Sb₂Te₅, the best-measured film, while one laboratory's films and two Te-rich glasses mostly read high. It followed the changes among bulk Ge–Ga–Se glasses, but among like tellurides it did worse than assuming none. Other temperatures are unchecked, and many such glasses soften or crystallise below 600 K.", "numerical_tests": "In tests on about ten chalcogenide cells, another k-point moved the value at 300 K by up to 4%, and the recommended 500 eV by about 1% at most. Leaving out the Born charges' forces lowered it by 2 to 6%. VASP's force constants, with our own sum, gave 7% more in one cell. Twice the atoms moved GeSe₂'s by −1 ± 3%.", "at_300_k_w_per_m_k": 0.13, "its_standard_error_over_the_cells": 0.004, "by_cell_at_300_k_w_per_m_k": {"1": 0.141, "2": 0.119, "3": 0.135, "4": 0.137, "5": 0.121, "6": 0.125}, "thermal_diffusivity_at_300_k_mm2_per_s": 0.101, "by_temperature_w_per_m_k": {"100 K": 0.117, "150 K": 0.124, "200 K": 0.127, "250 K": 0.129, "300 K": 0.13, "400 K": 0.131, "500 K": 0.131, "600 K": 0.131}}, "minimum_thermal_conductivity": {"method": "Cahill and Pohl's formula, for comparison, with the speeds of sound from Voigt's averages of VASP's r²SCAN+rVV10 elastic constants. For those a learned potential proposed how the ions follow a strain.", "known_error": "It reads high. For about 35 chalcogenides, the value at 300 K was a median 1.3 times the measured one, and 1.1 to 2.1 for eight in ten. Such cells' Young's moduli average about 14% under the measured ones, so the speeds are probably a little low.", "longitudinal_and_transverse_speeds_km_per_s": [2.23, 1.22], "at_300_k_w_per_m_k": 0.27, "at_high_temperature_w_per_m_k": 0.27}, "thermodynamics": {"method": "Our harmonic sums over the same r²SCAN+rVV10 modes of our DFT code, at constant volume.", "known_error": "They weren't checked against measurements. They leave out anharmonicity, expansion, the glass transition and the configurational entropy.", "heat_capacity_j_per_g_k": {"100 K": 0.25, "150 K": 0.308, "200 K": 0.342, "250 K": 0.363, "300 K": 0.376, "400 K": 0.391, "500 K": 0.398, "600 K": 0.402}, "vibrational_entropy_at_300_k_j_per_k_and_mole_of_atoms": 37.4, "zero_point_energy_mev_per_atom": 34.4}, "vibrations": {"method": "Our sums over the same harmonic r²SCAN+rVV10 modes and Allen–Feldman diffusivities of our DFT code, with the cells pooled. A participation ratio is 1 where all atoms share a mode's energy equally.", "known_error": "They weren't checked against measurements. In four cells of various glasses, VASP's wavenumbers agreed within about 5 cm⁻¹ (root mean square). So small a cell describes the lowest band poorly, and overstates a localised mode's participation ratio.", "columns": ["per cent of the modes", "their mean diffusivity in mm²/s", "per cent of the conductivity at 300 K", "their mean participation ratio at Γ", "per cent of the infrared intensity at Γ, by the Born charges of cells 2, 3, 4, 5 and 6"], "by_wavenumber_per_cm": {"0 to 50": [15.8, 0.284, 48.5, 0.38, 1.3], "50 to 100": [20.4, 0.148, 32.4, 0.38, 3.9], "100 to 150": [14.9, 0.073, 11.4, 0.29, 5.9], "150 to 200": [10.3, 0.032, 3.4, 0.15, 7.9], "200 to 250": [7.8, 0.013, 1.0, 0.07, 6.9], "250 to 300": [4.9, 0.008, 0.4, 0.05, 8.9], "300 to 350": [8.1, 0.012, 0.8, 0.06, 19.5], "350 to 400": [11.0, 0.02, 1.8, 0.08, 36.3], "400 to 450": [3.7, 0.008, 0.2, 0.05, 7.6], "450 to 500": [2.6, 0.001, 0.0, 0.03, 1.5], "500 to 550": [0.4, 0.0, 0.0, 0.02, 0.3]}}, "dielectric_response": {"method": "Perturbation theory in r²SCAN+rVV10 by our DFT code, on one shifted k-point, with the ions' part from the harmonic modes at Γ. One soft mode can dominate that part in a cell, so these are medians over cells 2, 3, 4, 5 and 6.", "known_error": "These weren't checked against measurements, and defect levels in a quenched cell's gap can inflate them. In 99 chalcogenide cells the electronic constant was a median 6% above that of a method in VASP, and the static one 9%. In cell 6, the program warned that the k-points may be too few for this response.", "electronic_dielectric_constant": 6.35, "static_dielectric_constant": 8.18, "mean_born_charges_e": {"Ge": 2.56, "S": -0.77, "Se": -0.24, "Te": 0.82}}, "run_times": ["r²SCAN+rVV10 relaxation, perturbation theory and Allen–Feldman sums in our DFT code (100 atoms): 628 s on 16 vCPUs (AMD EPYC).", "r²SCAN+rVV10 relaxation, perturbation theory with a field and Allen–Feldman sums in our DFT code, 5 runs (100 atoms): 680 to 920 s each on 16 vCPUs (AMD EPYC)."]}